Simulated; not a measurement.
{"subject": "Segregation of P in place of Al to the Σ9 (221)[1-10] symmetric tilt boundary of RuAl (CsCl type)", "series": ["Guests in place of Al at the Σ9 (221)[1-10] symmetric tilt boundary of RuAl (CsCl type), in which the guest changes", "P in place of Al at the grain boundaries of RuAl (CsCl type), in which the boundary changes"], "method": "Plane-wave PAW r²SCAN, at a cutoff of 450 eV, with no spin–orbit coupling, zero-point energy or entropy. The periodic cell has 144 sites and one guest for every 0.80 nm² of the boundary, 8.9 Å from its images. Its size is fixed, and its second boundary, whose atoms are held, is 12.2 Å away. The learned potential PET-MAD proposed forms at the boundary from 36 starts. r²SCAN relaxed 4 of those forms, mostly the likeliest to be lowest. The perfect crystal, in a cell of 128 sites, was searched likewise. Throughout, the perfect crystal included, the guest replaces one Al atom. It may prefer another sort of site, which isn't compared here. A guest beside a vacancy wasn't tried, and a large one may lie lower there. Relaxations ran to 0.015 eV/Å, looser than the program's default, on 5 k-points with a Gaussian smearing of 0.25 eV. Each energy is a single point on 30 k-points, at a smearing of 0.15 eV, with a search for lower electronic states, extrapolated to no smearing. In those the program solves a few k-points and interpolates to the rest, which isn't its default, and the search's trials take a coarser mesh. The other cells' meshes are about as dense. The other methods are such single points on r²SCAN's lowest structures, scaled to their own volume of RuAl: PBEsol (360 eV, lengths × 0.9975) and RPBE (360 eV, lengths × 1.0131). Neighbours are an element's atoms up to 1.25 times as far as its nearest. A segregation energy is a form's energy less that of the guest's lowest form in the perfect crystal, so a negative one means that the boundary binds it. Whether the guest would dissolve or precipitate isn't tested.", "known_errors": "In our tests on 6 cases in conducting compounds, twice the area moved the lowest segregation energy by 0.03 eV on average (3% of the mean size, and at most 0.05 eV), and the change in the work of separation by 0.02 eV on average (2% of the mean size, and at most 0.03 eV). Harder searches on other potentials found a form over 0.05 eV lower, in the bulk or at the boundary, in 1 of 20 random cases, and on the faces in 1 of 20. The wider cells were of NiAl, RuAl and TiN, the searches were in those, ZrN and TaN, and neither had a silicide or an antisite.", "lab_check": "Too few measurements could be compared to pass or fail our segregation energies in conducting compounds. Against the only one, a loosely measured free energy in NiAl, r²SCAN bound the guest too strongly, by 438% of the measured size.", "clean_boundary": {"method": "r²SCAN", "crystal": "CsCl type", "sigma": 9, "disorientation_deg": 38.94, "energy_J_m2": 1.582, "excess_volume_A": 0.28, "work_of_separation_J_m2": 3.98, "roomiest_hole_radius_A": 2.03, "roomiest_hole_radius_in_the_bulk_A": 1.67, "repeat_in_coincidence_cells": 1, "found_by": "A search of 1,009 trials on interatomic potentials, ranked by the learned PET-MAD, varied the grains' slide, the boundary's number of atoms and its repeat, at the crystal's composition. r²SCAN relaxed the lowest candidates, and this is the lowest of those that ended soundly, or the simplest that ties with it. Another form lies within 3% of its energy."}, "in_the_perfect_crystal": [{"form": "in place of Al", "r²SCAN": {"site_without_the_guest": {"neighbours": "8 Ru at a mean 2.58 Å and 6 Al at a mean 2.98 Å", "Voronoi_volume_A3": 13.3}, "guest_to_neighbours_A": {"Ru": [2.48, 2.48, 2.48, 2.48, 2.48, 2.48, 2.48, 2.48], "Al": [3.07, 3.07, 3.07, 3.07, 3.07, 3.07]}, "guest_Voronoi_volume_A3": 12.3, "largest_move_of_the_host_A": 0.1, "guest_Bader_charge_e": -0.27}}], "at_the_boundary": [{"form": "in place of Al, on the plane (the tightest site)", "such_places_per_nm2": 3.75, "r²SCAN": {"site_without_the_guest": {"neighbours": "6 Ru at a mean 2.48 Å and 5 Al at a mean 2.78 Å", "Voronoi_volume_A3": 12.7}, "guest_to_neighbours_A": {"Ru": [2.22, 2.22, 2.4, 2.4, 2.52, 2.52], "Al": [2.78, 2.78, 2.78, 2.78, 3.07]}, "guest_Voronoi_volume_A3": 12.0, "largest_move_of_the_host_A": 0.13, "guest_Bader_charge_e": -0.43, "segregation_energy_eV": -0.63}}, {"form": "in place of Al, 2.6 Å from the plane", "such_places_per_nm2": 7.49, "r²SCAN": {"site_without_the_guest": {"neighbours": "8 Ru at a mean 2.57 Å and 6 Al at a mean 3.13 Å", "Voronoi_volume_A3": 13.3}, "guest_to_neighbours_A": {"Ru": [2.38, 2.38, 2.39, 2.4, 2.46, 2.55, 2.55, 2.66], "Al": [2.95, 3.01, 3.01, 3.2]}, "guest_Voronoi_volume_A3": 12.3, "largest_move_of_the_host_A": 0.29, "guest_Bader_charge_e": -0.26, "segregation_energy_eV": -0.37}}, {"form": "in place of Al, 1.7 Å from the plane", "such_places_per_nm2": 7.49, "r²SCAN": {"site_without_the_guest": {"neighbours": "7 Ru at a mean 2.60 Å and 7 Al at a mean 3.00 Å", "Voronoi_volume_A3": 14.1}, "guest_to_neighbours_A": {"Ru": [2.37, 2.42, 2.42, 2.45, 2.53, 2.63, 2.63], "Al": [2.78, 2.83, 2.84, 3.04, 3.04, 3.48]}, "guest_Voronoi_volume_A3": 13.2, "largest_move_of_the_host_A": 0.3, "guest_Bader_charge_e": -0.38, "segregation_energy_eV": 0.35}}, {"form": "in place of Al, 0.8 Å from the plane (the roomiest site)", "such_places_per_nm2": 3.75, "r²SCAN": {"site_without_the_guest": {"neighbours": "10 Ru at a mean 2.82 Å and 7 Al at a mean 3.35 Å", "Voronoi_volume_A3": 16.3}, "guest_off_that_site_A": 0.86, "guest_to_neighbours_A": {"Ru": [2.36, 2.37, 2.44, 2.44, 2.51, 2.51], "Al": [2.89, 2.9, 2.99, 3.11]}, "guest_Voronoi_volume_A3": 14.7, "largest_move_of_the_host_A": 0.18, "guest_Bader_charge_e": -0.3, "segregation_energy_eV": 0.42}}], "lowest_form": {"segregation_energy_eV": {"r²SCAN": -0.63, "PBEsol": -0.59, "RPBE": -0.62}, "agreement": "The methods agree on the sign. In r²SCAN, PBEsol and RPBE the boundary binds the guest. They span 0.04 eV, or 6% of the largest."}, "cohesion": {"method": "The cell is parted at the weakest cut that was found for the clean boundary (others may be as weak) by 13 Å of vacuum, with a dipole correction, and relaxed. The change in the work of separation is the guest's energy on the faces less that in its lowest form at the boundary (Rice and Wang's measure), so a positive one strengthens it and a negative one embrittles it. This is ideal brittle parting, with no plasticity, and it matters only as far as the guest gathers there. r²SCAN relaxed 3 of the potential's forms on the faces.", "lab_check": "Too few measurements could be compared to pass or fail our changes to cohesion in conducting compounds. r²SCAN had the right sign for 0 of 2 guests that mechanical tests find to strengthen NiAl's boundaries, or for 2 of 2 with the guest left where the cut finds it. No other compound was checked.", "doubts": ["Some of these results are doubtful; see the notes after them."], "with_the_guest_in_its_lowest_form_on_or_just_under_either_face": {"form": "in place of Al, 0.2 Å beneath the outermost plane of a face that ends in Al and Ru", "r²SCAN": {"site_without_the_guest": {"neighbours": "4 Ru at a mean 2.50 Å and 3 Al at a mean 2.88 Å"}, "guest_to_neighbours_A": {"Ru": [2.27, 2.34, 2.36, 2.36], "Al": [2.85, 2.85, 2.85]}, "largest_move_of_the_host_A": 0.16, "guest_Bader_charge_e": -0.33, "change_in_work_function_eV": 0.07, "segregation_energy_eV": -0.94}, "change_in_work_of_separation_eV_per_guest": {"r²SCAN": -0.31, "PBEsol": -0.15, "RPBE": -0.35}, "at_this_coverage": {"r²SCAN": {"J_m2": -0.06, "percent_of_the_clean_work": -1.6}}, "agreement": "The methods agree on the sign. In r²SCAN, PBEsol and RPBE it lowers the work of separation of the boundary. They span 0.20 eV, or 57% of the largest."}, "with_the_guest_left_where_that_cut_finds_it": "the same form", "notes_on_the_results": {"doubts": ["In r²SCAN, PBEsol and RPBE, on the faces, the cell without the guest is magnetic, and the guest can change its moments.", "So its faces are metastable, and the value of a guest that disturbs them is unsure by up to about 0.4 eV."]}}, "structure": {"about": "The lowest form at the boundary, relaxed in r²SCAN, in Å, from the guest outwards. The boundary is normal to z.", "cell": [[6.328, 6.328, 0.0], [-6.328, 6.328, 0.0], [0.0, 0.0, 24.43]], "atoms": "P 0.00 0.00 0.00; Ru 0.00 0.81 -2.07; Ru 0.00 0.81 2.07; Ru 0.00 -2.04 -1.25; Ru 0.00 -2.04 1.25; Ru 2.02 1.50 0.00; Ru -2.02 1.50 0.00; Al -2.14 -0.54 -1.69; Al 2.14 -0.53 1.69; Al -2.14 -0.53 1.69; Al 2.15 -0.54 -1.69; Al 0.00 3.07 0.01; Al 0.00 -1.25 -3.68; Al 0.00 -1.25 3.68; Al 2.09 2.14 -2.64; Al -2.09 2.14 -2.64; Al -2.09 2.14 2.64; Al 2.09 2.14 2.65; Al -2.13 -3.40 0.00; Al 2.13 -3.40 0.00; Al 4.21 0.05 0.00; Al -4.21 0.05 0.00; Ru 2.11 -2.69 2.96; Ru -2.11 -2.69 2.96; Ru 2.11 -2.69 -2.96; Ru -2.11 -2.69 -2.96; Ru -2.10 0.13 -4.15; Ru 2.10 0.13 -4.15; Ru 2.10 0.13 4.16; Ru -2.10 0.13 4.16; Ru 0.00 3.64 -2.94; Ru 0.00 3.64 2.94; Ru 0.00 -4.76 0.00; Ru -4.22 0.87 -2.18; Ru 4.22 0.87 -2.18; Ru 4.22 0.87 2.18; Ru -4.22 0.87 2.18; Ru 4.20 -2.11 1.26; Ru -4.20 -2.11 1.26; Ru -4.20 -2.11 -1.26; Ru 4.21 -2.11 -1.26; Al 0.00 1.57 -4.62; Al 0.00 1.57 4.62; Al 0.00 -4.17 -2.64; Al 0.00 -4.17 2.64; Al 4.22 -1.24 3.68; Al -4.22 -1.25 -3.68; Al 4.22 -1.25 -3.68; Al -4.22 -1.24 3.68; Al 0.00 5.82 -1.67; Al 0.00 5.82 1.67; Ru 0.00 -3.39 -5.10; Ru 0.00 -3.38 5.10; Ru 0.00 -0.56 -6.10; Ru 0.00 -0.56 6.10; Ru -2.11 2.94 -5.09; Ru 2.11 2.94 -5.09; Ru 2.11 2.95 5.09; Ru -2.11 2.95 5.09; Al -2.11 -2.01 -5.55; Al 2.11 -2.01 5.55; Al -2.11 -2.01 5.55; Al 2.11 -2.01 -5.55; Al -4.22 1.57 -4.65; Al 4.22 1.57 -4.65; Al 4.22 1.57 4.65; Al -4.22 1.57 4.65; Al 0.00 4.32 -5.55; Al 0.00 4.32 5.55; Al 2.11 0.88 -6.66; Al -2.11 0.88 -6.66; Al 2.11 0.88 6.66; Al -2.11 0.88 6.66; Ru -4.22 -0.57 -6.10; Ru 4.22 -0.56 6.11; Ru 4.22 -0.57 -6.10; Ru -4.22 -0.56 6.11; Ru 0.00 -6.19 -4.15; Ru 0.00 -6.19 4.16; Ru 0.00 2.25 -7.12; Ru 0.00 2.25 7.12; Al 0.00 -2.70 -7.57; Al 0.00 -2.70 7.57; Ru 2.11 -1.26 8.05; Ru -2.11 -1.26 -8.05; Ru -2.11 -1.26 8.05; Ru 2.11 -1.26 -8.05; Ru 2.11 -4.08 -7.12; Ru -2.11 -4.08 -7.12; Ru -2.11 -4.08 7.12; Ru 2.11 -4.08 7.12; Al 0.00 0.12 -8.53; Al 0.00 0.12 8.53; Al 0.00 -5.45 -6.66; Al 0.00 -5.45 6.66; Al -2.11 3.63 -7.57; Al 2.11 3.63 -7.57; Al 2.11 3.63 7.57; Al -2.11 3.63 7.57; Ru 0.00 5.07 8.05; Ru 0.00 5.07 -8.05; Al -4.22 0.12 -8.53; Al 4.22 0.12 8.53; Al 4.22 0.12 -8.53; Al -4.22 0.12 8.53; Ru -2.11 1.55 -9.27; Ru 2.11 1.55 -9.27; Ru 2.11 1.55 9.27; Ru -2.11 1.55 9.27; Al 0.00 3.05 -9.56; Al 0.00 3.05 9.56; Ru 0.00 -1.99 -10.03; Ru 0.00 -1.99 10.03; Al -2.11 -3.27 -9.56; Al 2.11 -3.27 9.56; Al -2.11 -3.27 9.56; Al 2.11 -3.27 -9.56; Ru 0.00 -4.78 -9.27; Ru 0.00 -4.78 9.28; Al 2.11 -0.63 -10.54; Al -2.11 -0.63 -10.54; Al 2.11 -0.63 10.55; Al -2.11 -0.63 10.55; Ru 0.00 0.98 -10.95; Ru 0.00 0.98 10.95; Ru -4.22 -1.99 -10.03; Ru 4.22 -1.99 10.03; Ru 4.22 -1.99 -10.03; Ru -4.22 -1.99 10.03; Ru 4.22 0.98 -10.95; Ru -4.22 0.98 -10.95; Ru 4.22 0.98 10.95; Ru -4.22 0.98 10.95; Al 0.00 5.70 -10.54; Al 0.00 5.70 10.55; Al 0.00 -1.17 -12.21; Al 2.11 2.25 -12.21; Al -2.11 2.25 -12.21; Ru 2.11 -2.68 -12.21; Ru -2.11 -2.68 -12.21; Ru 0.00 3.65 -12.21; Al 0.00 -4.08 -12.21; Al 4.22 -1.17 -12.21; Al -4.22 -1.17 -12.21"}, "run_times": ["relaxations with the learned potential PET-MAD, which propose the guest's sites, 3 runs (128 to 144 atoms): 54 to 136 s each on 16 vCPUs (AMD EPYC, Intel Xeon).", "r²SCAN relaxation, 8 runs (128 to 144 atoms): 93 to 298 s each on 8 vCPUs (AMD EPYC, Intel Xeon).", "r²SCAN single point, with a search for lower electronic states, in the DFT code, 5 runs (128 to 144 atoms): 162 to 1,958 s each on 16 vCPUs (AMD EPYC, Intel Xeon).", "r²SCAN single point, with a search for lower electronic states, in the DFT code, 3 runs (128 to 144 atoms): 39 to 94 s each on one H200.", "PBEsol stresses of the perfect crystal, for its lattice, in the DFT code (2 atoms): 5 s on 16 vCPUs (AMD EPYC).", "PBEsol single point, with a search for lower electronic states, in the DFT code, 3 runs (128 to 144 atoms): 17 to 43 s each on one H200.", "RPBE stresses of the perfect crystal, for its lattice, in the DFT code (2 atoms): 5 s on 16 vCPUs (AMD EPYC).", "RPBE single point, with a search for lower electronic states, in the DFT code, 2 runs (128 to 144 atoms): 25 to 45 s each on one H200.", "RPBE single point, with a search for lower electronic states, in the DFT code, 2 runs (128 to 144 atoms): 21 to 51 s each on one H100.", "PBEsol single point, with a search for lower electronic states, in the DFT code, 2 runs (144 atoms): 277 to 633 s each on 16 vCPUs (AMD EPYC, Intel Xeon).", "RPBE single point, with a search for lower electronic states, in the DFT code, 2 runs (144 atoms): 239 to 305 s each on 16 vCPUs (AMD EPYC).", "r²SCAN relaxation, 4 runs (144 atoms): 481 to 1,009 s each on 16 vCPUs (AMD EPYC, Intel Xeon).", "r²SCAN relaxation (144 atoms): 20 s on one H100.", "r²SCAN single point, with a search for lower electronic states, in the DFT code, 2 runs (144 atoms): 91 to 97 s each on one H100.", "PBEsol single point, with a search for lower electronic states, in the DFT code (144 atoms): 70 s on one H100."]}